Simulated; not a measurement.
{"formula": "BiO(IO3)", "space_group": "Pca2_1", "property": "relaxed structure and ground state", "method": {"name": "BLYP", "program": "dft", "in_general": "The crystal is relaxed with density functional theory in a plane-wave PAW code, using BLYP, a GGA functional, with spin. DFT starts from a learned potential's guess (PET-MAD or PET-OMat) where that lies near the starting structure, and from the starting structure too where the guess goes far. A few collinear magnetic orders are tried wherever a moment survives, and the relaxation keeps the starting symmetry unless such an order lowers it. All this is at 0 K, for perfectly ordered crystals, without zero-point energy, spin–orbit coupling, a Hubbard U or long-range dispersion forces.", "caveats": ["Spin–orbit coupling, which is left out, may narrow this gap. In our tests on 266 insulators with bismuth, pooled over methods from PBE and r²SCAN to hybrids and G₀W₀, it took 0.45 eV off the gap in the median, and up to 1.7."]}, "values": {"volume_Å3_per_atom": 16.88, "density_g_per_cm3": 6.56, "formation_energy_eV_per_atom": -0.667, "band_gap_eV": 2.64, "least_direct_gap_eV": 2.77, "magnetic_order": "none"}, "structure": {"cell": {"a": 5.887, "b": 11.543, "c": 5.961}, "sites": [["Bi", "4a", 0.0382, 0.1087, 0], ["I", "4a", 0.0002, 0.364, 0.4543], ["O", "4a", 0.1306, 0.2226, 0.3552], ["O", "4a", 0.1563, 0.7067, 0.1871], ["O", "4a", 0.2147, 0.0082, 0.7075], ["O", "4a", 0.2637, 0.4346, 0.1057]], "relaxed_in": "BLYP", "starting_structure": "a measured one from the Crystallography Open Database", "before_relaxation": {"space_group": "Pca2_1", "cell": {"a": 5.658, "b": 11.039, "c": 5.748}, "sites": [["Bi", "4a", 0.0209, 0.1104, 0], ["I", "4a", 0.0023, 0.3671, 0.4755], ["O", "4a", 0.1206, 0.2196, 0.3801], ["O", "4a", 0.152, 0.7021, 0.2179], ["O", "4a", 0.2336, 0.0032, 0.7279], ["O", "4a", 0.2474, 0.4328, 0.1276]]}}, "measured": ["Measured at an unlisted temperature: a = 5.658 Å, b = 11.039 Å and c = 5.748 Å (Nguyen et al., Journal of the American Chemical Society, 2011; COD 4106584). The relaxed volume is 12.8% larger. In the measured cell, the relaxed fractional coordinates put every atom within 0.16 Å of its measured place."], "notes_on_the_results": {"notes": ["Relaxed BiO(IO₃): space group Pca2_1, 24 atoms in the primitive cell, 16.88 Å³ per atom, 6.56 g/cm³", "Neighbours: Bi has 6 O (5 at 2.23 to 2.55 and 1 at 2.91 Å) [1 more O at 3.06 Å]. I has 3 O (2 at 1.85 and 1 at 1.90 Å) [IO₃ trigonal pyramid]. O1 has 1 I at 1.90 Å and 2 Bi at 2.50 and 2.55 Å. O2 has 1 I at 1.85 Å. O3 has 4 Bi (3 at 2.23 to 2.36 and 1 at 2.91 Å). O4 has 1 I at 1.85 Å. The shortest Bi–Bi distance is 3.87 Å.", "The strongest bonds, judged by their lengths, form layers, and the shortest contact between those is I–O at 2.94 Å.", "Formation energy: −0.667 eV per atom, from rhombohedral Bi (space group R-3m), solid I₂ (space group Cmce) and O₂ molecules.", "Magnetism: no moments survive from a start with parallel spins.", "Band gap (BLYP): 2.64 eV, indirect, from a point near k = (0.44, 0.5, 0) to the zone-boundary point k = (0, 0.5, 0). The least direct gap is 2.77 eV, at the zone-boundary point k = (0, 0.5, 0). Spin–orbit coupling, which is left out, may narrow this gap. In our tests on 266 insulators with bismuth, pooled over methods from PBE and r²SCAN to hybrids and G₀W₀, it took 0.45 eV off the gap in the median, and up to 1.7. Here k is in the reciprocal axes of the conventional cell."]}, "run_times": {"this_calculation": ["BLYP single point (24 atoms, 24 k-points, spin-polarised): 23 s on 4 vCPUs (AMD EPYC).", "BLYP relaxation (24 atoms, 24 k-points, 13 steps): 59 s on 4 vCPUs (AMD EPYC).", "BLYP relaxation (24 atoms, 100 k-points, 2 steps): 17 s on 16 vCPUs (Intel Xeon).", "BLYP single point with band energies (24 atoms, 24 k-points, bands at 57 k-points): 19 s on 16 vCPUs (Intel Xeon).", "BLYP single point with band energies, 2 runs (24 atoms, 24 k-points): 14 s (bands at 6 k-points) and 24 s (bands at 30 k-points) on 4 vCPUs (AMD EPYC).", "Together these used 18 vCPU-minutes."]}}